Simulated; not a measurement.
{"formula": "CaVO2", "space_group": "R-3m", "property": "lattice thermal conductivity", "of": {"temperature_K": 300}, "method": {"name": "the phonons' Boltzmann equation with three-phonon, four-phonon and isotope scattering but none by spins, and wave-like tunnelling between branches, on forces from r²SCAN+U", "program": "The DFT code, phono3py 4.13 and FourPhonon 1.3, with our own scripts for the force constants", "known_error": "In our test of r²SCAN near 300 K on 44 crystals that are bonded in three dimensions, it lay typically 13% above single crystals' measured values and 50% above polycrystals', and one in ten was off by a factor of 2. None of those was a metal or a magnet, or held hydrogen."}, "notes": ["The crystal is taken as perfectly ordered, and any mixing of its elements on one kind of site, as in a solid solution, would usually lower the conductivity, and greatly if their masses differ widely.", "The conductivity is a mean over directions, for the perfect lattice as it is at 0 K, whether or not that survives to this temperature.", "The force constants were fitted to the forces in 40 randomly displaced supercells, with Born charges found by perturbation theory with PBEsol+U, on the crystal as relaxed in that, with a U of 2.4 eV on V.", "The strongest bonds set the cubic forces' share, which says little of a loosely held atom.", "The carriers' medians are weighted by the heat that each mode carries, and that of the free path needn't be the product of the other two. These medians follow whichever modes still carry the heat, so more scattering can raise them.", "Branches are counted from the lowest at each wavevector.", "The phonons' mesh has 3,249 wavevectors, and a listed mode's share of the heat is that of all its equivalent wavevectors together. The modes nearest Γ also stand for the longer waves that the mesh misses, so their shares, and those of the lowest frequencies, depend on the mesh.", "The grains' walls are taken to scatter every phonon. The values by axis within one grain have the bulk crystal's tunnelling.", "The heat capacity and the diffusivity too are the vibrations' alone.", "Wavevectors q are in the reciprocal axes of the conventional cell.", "The remaining notes are on the crystal's structure and ground state.", "In our tests on oxides, the gap in r²SCAN with a U missed measured ones by 0.5 eV on average, and was about as often too wide as too narrow.", "r²SCAN+U can choose the wrong magnetic order, or give one to a crystal that really has none."], "caution": "The crystal's structure or ground state is in some doubt; see the notes after the results.", "values": {"conductivity_W_per_m_K": 31, "conductivity_by_axis_W_per_m_K": {"a": 33, "b": 33, "c": 27}, "isotopically_pure_conductivity_W_per_m_K": 32, "conductivity_in_100_nm_grains_W_per_m_K": 18, "conductivity_by_axis_within_one_100_nm_grain_W_per_m_K": {"a": 20, "b": 20, "c": 15}, "frequency_below_which_heat_is_carried_in_100_nm_grains_cm-1": {"50%": 171, "90%": 287}, "percent_of_heat_by_the_lowest_three_branches_in_100_nm_grains": 71, "lattice_thermal_diffusivity_mm2_per_s": 11, "isochoric_heat_capacity_MJ_per_m3_K": 2.87, "heat_carriers": {"median_free_path_nm": 50, "median_speed_km_per_s": 4.0, "median_lifetime_ps": 11, "percent_of_heat_capacity_that_carries_half_the_heat": 2.3}, "frequency_below_which_heat_is_carried_cm-1": {"50%": 131, "90%": 261}, "percent_of_heat_by_frequency_cm-1": {"0 to 50": 11, "50 to 100": 26, "100 to 150": 23, "150 to 200": 15, "200 to 250": 13, "250 to 300": 7, "300 to 350": 3, "over 350": 2}, "percent_of_heat_by_branch": {"1": 40, "2": 20, "3": 21, "4": 6, "5": 6, "6": 6, "7 to 12": 2}, "modes_that_carry_the_most_heat": [{"branch": 3, "at": "q = (0, 0, 1/3)", "equivalent_wavevectors": 2, "frequency_cm-1": 55, "speed_km_per_s": 7.5, "lifetime_ps": 150, "percent_of_heat": 3.3}, {"branch": 1, "at": "q = (0, 1/19, 1/3)", "equivalent_wavevectors": 6, "frequency_cm-1": 42, "speed_km_per_s": 4.6, "lifetime_ps": 170, "percent_of_heat": 3.1}, {"branch": 1, "at": "q = (1/19, 1/19, 0)", "equivalent_wavevectors": 6, "frequency_cm-1": 47, "speed_km_per_s": 4.3, "lifetime_ps": 220, "percent_of_heat": 2.9}, {"branch": 3, "at": "q = (1/19, 0, 0)", "equivalent_wavevectors": 6, "frequency_cm-1": 51, "speed_km_per_s": 8.2, "lifetime_ps": 44, "percent_of_heat": 2.6}, {"branch": 2, "at": "q = (1/19, 0, 1/3)", "equivalent_wavevectors": 6, "frequency_cm-1": 45, "speed_km_per_s": 4.6, "lifetime_ps": 98, "percent_of_heat": 1.9}, {"branch": 1, "at": "q = (2/19, 0, 1/3)", "equivalent_wavevectors": 6, "frequency_cm-1": 59, "speed_km_per_s": 4.2, "lifetime_ps": 140, "percent_of_heat": 1.6}, {"branch": 3, "at": "q = (0, 1/19, 1/3)", "equivalent_wavevectors": 6, "frequency_cm-1": 73, "speed_km_per_s": 7.5, "lifetime_ps": 29, "percent_of_heat": 1.4}, {"branch": 1, "at": "q = (1/19, 1/19, 2/3)", "equivalent_wavevectors": 12, "frequency_cm-1": 75, "speed_km_per_s": 4.2, "lifetime_ps": 62, "percent_of_heat": 1.3}], "heat_capacity_weighted_anharmonic_linewidth_percent_of_frequency": 0.69, "cubic_forces_at_classical_thermal_displacements_percent_of_harmonic": 15, "four_phonon_percent_of_heat_carrying_phonons_scattering": 5, "tunnelling_percent_of_conductivity": 0}, "structure": {"cell": {"a": 3.229, "c": 15.419}, "sites": [["Ca", "3a", 0, 0, 0], ["V", "3b", 0, 0, 0.5], ["O", "6c", 0, 0, 0.2422]], "relaxed_in": "r²SCAN+U (U = 1 eV on V)", "starting_structure": "a calculated one from the Open Quantum Materials Database"}, "ground_state": {"method": "r²SCAN+U", "program": "dft", "energy_above_hull_meV_per_atom": 26, "magnetic_order": "antiferromagnetic"}, "notes_on_the_results": {"notes": ["The forces are those of the antiferromagnetic state that was calculated, at 0 K. Its spins then have less symmetry than the crystal, so the fit averages the force constants over their domains, and misses the harmonic forces by 5.0%. Heat that the spins carry is left out, and so is their scattering of phonons. That scattering would lower the lattice's part, above all where the spins are disordered. In our test at 300 K, MnF₂, MnO and MnTe, and NiO and Fe₂O₃ with a U, came out at 0.7 to 1.4 times their measured conductivities, but Cr₂O₃ at 3.4 times.", "The conductivity would be 6% higher without four-phonon scattering, and 2% lower in the relaxation-time approximation.", "Our own correction for the longest sound waves, which phono3py's mesh samples poorly, gives 7% of the conductivity.", "By the fitted force constants, the lowest optical mode at Γ is 215 cm⁻¹, moving the atoms mostly perpendicular to c, with 60% of its kinetic energy on Ca and 40% on V; and the lowest mode of the waves that double the cell, at q = (0, 0, 3/2), is 143 cm⁻¹, moving the atoms mostly perpendicular to c, with 80% of its kinetic energy on V and 20% on O.", "A separate calculation of its harmonic spectrum, by frozen waves, found no imaginary mode at its own wavevectors.", "The remaining notes are on the crystal's structure and ground state.", "The lowest calculated mixture of competing phases rests on the fitted energy of V, with which that metal's compounds are usually off by 0.1 eV for each of its atoms, and seldom by over 0.3. Alloys and other metal-rich compounds of V are left out in r²SCAN+U, and one of them might lower the mixture.", "In rougher runs, whose k-points may differ, another magnetic order has nearly the lowest one's energy, and a gap in r²SCAN+U that is about 0.4 eV narrower.", "A non-collinear magnetic order, of which none was calculated, is likely to be lower.", "In its magnetic order, a distortion strains the crystal by up to 0.4% and shifts atoms by up to 0.03 Å, which is averaged out in the structure that is given."]}, "run_times": {"this_property": ["Drawing of randomly displaced supercells: 1 s on 4 vCPUs (AMD EPYC).", "r²SCAN+U single point, 35 runs (spin-polarised): from 21 s (64 atoms, 4 k-points) to 3.7 min (80 atoms, 8 k-points) on 4 vCPUs, summing to 42 min.", "r²SCAN+U single point, 5 runs (80 atoms, spin-polarised): from 4 s to 4 s (both of those: 6 k-points) on one H100 GPU, summing to 18 s.", "r²SCAN+U single point, 4 runs (spin-polarised): from 10 s (48 atoms, 2×2×2 k-mesh) to 18 s (64 atoms, 2×2×2 k-mesh) on 16 vCPUs (AMD EPYC), summing to 56 s.", "PBEsol+U single point (16 atoms, 48 k-points, spin-polarised): 8 s on 4 vCPUs (AMD EPYC).", "PBEsol+U single point (16 atoms, 192 k-points, spin-polarised): 8 s on 16 vCPUs (AMD EPYC).", "PBEsol+U relaxation (16 atoms, 48 k-points, spin-polarised, 6 steps): 5 s on 16 vCPUs (AMD EPYC).", "PBEsol+U single point with band energies, 3 runs (16 atoms, 192 k-points, spin-polarised): from 8 s (bands at 31 k-points) to 17 s (bands at 122 k-points) on 16 vCPUs (AMD EPYC), summing to 35 s.", "PBEsol+U DFPT permittivity and Born charges with their ground state (16 atoms, 90 k-points, 144-point k-mesh for the field's response in a reduced basis, spin-polarised): 1.7 min on one H100 GPU.", "phono3py and FourPhonon, phonon Boltzmann transport with three-phonon scattering and randomly sampled four-phonon processes, after a fit of force constants to given forces (4 atoms, 3,249 three-phonon q-points): 2.6 min on 16 vCPUs (AMD EPYC).", "Together these used 4.0 vCPU-hours and 2.0 min of an H100."]}}